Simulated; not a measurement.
{"formula": "K3NaVCl6", "space_group": "R-3c", "property": "magnetic ordering temperature, exchange couplings and magnons", "method": {"name": "r²SCAN+U+rVV10 (U = 1 eV on V) fit to collinear orders' energies, with a classical Monte Carlo", "program": "The DFT code and UppASD 6.0.2", "known_error": "On oxides and fluorides with a U it was mostly too low, and came within a quarter of the measured ordering temperature for 7 of 9 in our first test but only 1 of 11 in a second, where it gave 0.1 to 2 times the measured one, and it was far too high for a ferromagnetic iodide."}, "notes": ["These values belong to the calculated collinear order, which may well not be the real one, and another order would have others.", "The couplings are from the energies of collinear orders, with the relaxed crystal held. 10 runs were made, in cells of up to 44 atoms. The k-meshes have 8 to 27 points.", "The magnons are from linear spin-wave theory without anisotropy.", "The Curie–Weiss temperature is much rougher than an ordering temperature, and can have the wrong sign where couplings compete.", "A coupling's neighbours are the number of such pairs that an atom of its first site has, on average.", "With the same couplings, quantum spins S would have mean-field and Curie–Weiss temperatures (S + 1)/S times as large as these classical ones.", "With a U the couplings and magnons may still be too strong. Classical spins order too low, which can hide that in the temperature.", "The remaining notes are on the crystal's structure and ground state.", "In our tests on five chlorides and bromides, the gap in r²SCAN with a U was up to 1.5 eV too narrow.", "r²SCAN+U+rVV10 can choose the wrong magnetic order, or give one to a crystal that really has none."], "structure": {"cell": {"a": 11.872, "c": 13.723}, "sites": [["K", "18e", 0.3786, 0, 0.25], ["Na", "6a", 0, 0, 0.25], ["V", "6b", 0, 0, 0], ["Cl", "36f", 0.028, 0.1819, 0.391]], "relaxed_in": "r²SCAN+U+rVV10 (U = 1 eV on V)", "starting_structure": "a guess, made by putting other elements into another crystal's structure, and relaxing or resizing it with learned potentials"}, "values": {"neel_temperature_K": 1.6, "mean_field_temperature_K": 2.4, "curie_weiss_temperature_K": -1.8, "model_keeps_the_order": true, "magnon_bandwidth_meV": 0.45, "fastest_magnon_speed_km_per_s": 0.33, "slowest_magnon_speed_km_per_s": 0.18, "mean_spins_with_what_they_induce_μB": {"V": 3.0}, "chief_couplings": [{"pair": "V–V", "distance_Å": 6.86, "neighbours": 2, "spins": "opposed", "J_meV": -0.18}, {"pair": "V–V", "distance_Å": 7.23, "neighbours": 6, "spins": "opposed", "J_meV": -0.03}, {"pair": "V–V", "distance_Å": 8.24, "neighbours": 6, "spins": "parallel", "J_meV": 0.01}]}, "ground_state": {"method": "r²SCAN+U+rVV10", "program": "dft", "energy_above_hull_meV_per_atom": 0, "magnetic_order": "antiferromagnetic"}, "notes_on_the_results": {"notes": ["They are fitted to E = −Σ J e·e over pairs of unit vectors, so a positive J favours parallel spins. There are 3 couplings, out to 8.2 Å, which take in those of longer bonds. The fit misses the energies by 0.00 meV per spin, where those energies span 0.54 meV per spin.", "All of one atom's couplings add up to: V +0.61 meV. In such a sum each counts as positive where it favours this order. In the model, parallel spins lie 0.54 meV per spin above this order, with the structure held.", "In the model this order is stable against every small turn, so no spiral, canting or other order lies lower."]}, "run_times": {"this_property": ["r²SCAN+U+rVV10 single point, 10 runs (spin-polarised): from 5 s (22 atoms, 3×3×3 k-mesh) to 49 s (44 atoms, 12 k-points) on 16 vCPUs, summing to 3.9 min.", "UppASD, classical Heisenberg Monte Carlo temperature scan with the model's ground state and spin waves (2 spins and 14 couplings per cell, supercells of some thousands of spins): 20 s on 16 vCPUs (AMD EPYC).", "Together these used 67 vCPU-minutes."]}}